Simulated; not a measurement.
{"material": "amorphous SiO₂/largely crystalline HfO₂ with an oxide layer of 75% Sc and 25% Mg", "family": "dipole layers between amorphous silica and largely crystalline hafnia", "design": {"dopant": "Mg", "codopant": "Sc", "share": 75}, "added_cations_1e14_per_cm2": {"Mg": 1.81, "Sc": 5.44}, "method": "Learned potentials made this structure. NEP89 quenched the two films, and PET-MAD relaxed them, and then, with every mass set to 25 u, melted the middle of the stack at 5000 K, held it at 3200 K for 4.5 ps, cooled it to 1400 K in 9 ps and then to 100 K, and relaxed it. r²SCAN at 500 eV (PAW, Γ point, dipole correction) then relaxed it for up to 12 steps, towards 0.12 eV/Å. Atoms tagged 0 stayed where the potentials put them, and those tagged 2 moved as one body. The undoped stacks' and crystalline oxides' values were calculated beforehand in the DFT code, with the same PAW files. A threshold shift is the vacuum step of a blank, which is the same stack with a layer of HfO₂, less this stack's.", "check_against_measurements": "This method missed its check: for six elements, differences between mean shifts were 0.32 V off, where 0.25 was allowed and predicting no change gives 0.44. That supports a large change's direction, and not its size. The other quantities are unchecked. Measured with Sc alone, in other stacks: −0.05 V for a whole film of its oxide, with fixed charge taken out (Adachi et al., ECS Transactions 11(4), 157, 2007).", "limits": "There is no silicon channel, gate metal or fixed charge, and the layer was put at the interface by hand. The potentials have no explicit long-range electrostatics. PET-MAD's energies favour large dipoles more than r²SCAN's do, so it probably exaggerates differences between layers. The slab's free faces can set its gap. The melt's height is fixed by an assumed volume for each oxide, which the added thickness mostly repeats.", "note": "This is one small glass. Its step scatters from glass to glass by 0.6 to 1.2 V, depending on the layer, so only the mean of many is a prediction. A state's shares are as the DFT code divides it among the atoms, and another division would give other shares.", "zero_of_the_shifts": "The blank only adds HfO₂ to HfO₂, which should shift nothing, yet its vacuum step lies 0.26 ± 0.05 V from that of the stack with no layer, for an unknown cause. So the zero of these shifts is unsure by about that much, and those from the blank were mostly more negative than the measured ones. This layer's mean shift is negative from the blank and positive from the stack with no layer, so the calculation doesn't show which way it moves a threshold.", "threshold_shift_of_all_cells_V": {"mean": -0.183, "standard_error": 0.07, "cells": 128, "mean_from_the_stack_with_no_layer": 0.082}, "r2SCAN": {"vacuum_step_hafnia_less_silica_eV": -1.571, "slab_gap_eV": 4.365, "highest_filled_state_shares": {"Si": 0.02, "O": 0.95, "Hf": 0.0, "Sc": 0.02, "Mg": 0.0}, "lowest_empty_state_shares": {"Si": 0.01, "O": 0.31, "Hf": 0.1, "Sc": 0.56, "Mg": 0.02}, "threshold_shift_V": -0.571, "largest_force_left_eV_per_angstrom": 0.094, "dopants": {"Mg": {"effective_coordination_number": 4.29, "oxygen_bond_angstrom": 2.094, "share_of_its_oxygens_on_Si": 0.67, "share_of_its_oxygens_on_Hf": 0.33}, "Sc": {"effective_coordination_number": 4.89, "oxygen_bond_angstrom": 2.082, "share_of_its_oxygens_on_Si": 0.79, "share_of_its_oxygens_on_Hf": 0.29}}, "Si_O_Si_bridges": 39, "oxygens_on_one_Si": 19, "O_O_bonds": 0}, "structure_from_the_learned_potentials": {"cell_angstrom": [10.5, 10.5, 28.0], "elements": "Si Si O O O Si O Si Si O O Si O O Si O O O O O O Si O O Si Si Si Si O O O Si O O O O Si O Si O O O O O Si O O O Si O O Si O Si O O Si O O O Si O Si O O O O O Si O Si O Hf O Hf O O O O O O O O O Hf Hf Hf Hf O O O O O O O Hf Hf Hf O O O O O Hf Hf O O O O Hf O Hf O O O Hf O Hf Hf O Hf O O Hf O O O O Hf Hf Hf O Hf O O O O O Hf O Hf O O O O O Sc Mg Sc O O O Sc Sc O O O Mg O O Sc Sc O", "tags": "1101001110111000010010110100001001100010000000110111110001011111001110111111111111212121212221121122212222212222121221221212122121211121211112221111111111111111111", "positions_angstrom": [[8.464, 6.407, 12.223], [5.733, 7.557, 9.354], [6.332, 1.3, 5.041], [3.087, 4.909, 12.219], [5.314, 8.679, 8.248], [4.929, 1.329, 5.894], [4.294, 0.142, 9.707], [7.591, 3.954, 10.407], [8.774, 1.325, 11.551], [9.841, 3.925, 6.768], [6.177, 4.421, 11.004], [0.661, 2.619, 15.314], [0.797, 3.95, 11.228], [1.359, 10.039, 5.287], [8.41, 9.022, 7.235], [3.289, 8.158, 5.468], [5.456, 6.79, 6.264], [8.61, 4.938, 11.402], [3.045, 9.826, 7.48], [9.927, 9.384, 6.806], [4.482, 6.662, 9.876], [8.284, 3.799, 7.23], [2.309, 1.8, 10.468], [4.542, 5.668, 14.62], [10.483, 0.13, 5.933], [3.595, 6.889, 15.11], [7.74, 1.018, 5.815], [6.879, 6.454, 6.959], [4.402, 2.863, 5.975], [0.426, 1.409, 6.803], [1.091, 9.134, 13.662], [3.821, 6.833, 6.247], [3.861, 0.31, 5.204], [7.051, 6.584, 13.054], [7.767, 10.015, 17.292], [8.003, 7.577, 6.63], [0.567, 2.962, 7.194], [3.082, 6.84, 7.725], [0.875, 2.559, 10.347], [7.867, 2.301, 6.802], [8.279, 9.181, 8.827], [9.19, 0.723, 5.062], [6.716, 6.516, 8.578], [3.444, 5.372, 5.62], [4.472, 10.071, 8.254], [1.948, 3.514, 6.62], [0.788, 3.539, 13.867], [2.658, 9.787, 11.451], [2.856, 9.693, 5.85], [8.801, 7.673, 11.224], [4.391, 3.172, 13.748], [3.467, 5.811, 8.897], [6.467, 8.368, 10.541], [1.701, 10.404, 14.486], [8.104, 3.951, 8.821], [0.556, 2.949, 8.812], [3.469, 4.04, 6.57], [7.829, 2.39, 10.779], [7.447, 10.14, 6.597], [7.574, 4.738, 17.259], [4.423, 1.602, 13.478], [5.63, 0.925, 14.368], [1.812, 5.264, 11.301], [1.268, 6.697, 11.833], [3.98, 4.497, 8.075], [5.157, 0.792, 7.428], [2.184, 5.42, 9.733], [8.291, 10.289, 11.233], [3.35, 0.625, 10.907], [7.414, 4.981, 6.534], [8.017, 8.903, 10.441], [10.28, 1.531, 10.961], [9.326, 3.627, 17.535], [2.065, 6.378, 14.764], [7.706, 0.984, 18.801], [7.264, 3.865, 13.928], [2.343, 2.366, 19.272], [9.394, 10.361, 19.121], [2.421, 10.378, 18.963], [3.833, 8.164, 14.063], [5.856, 5.093, 19.128], [9.353, 2.41, 19.195], [2.394, 9.366, 22.951], [5.772, 7.621, 19.164], [2.392, 2.682, 21.425], [2.438, 3.593, 17.67], [5.892, 7.931, 21.431], [9.444, 8.792, 17.522], [4.143, 6.528, 20.945], [5.954, 2.406, 19.323], [9.394, 9.362, 22.955], [7.642, 9.05, 21.138], [2.392, 1.306, 22.898], [9.358, 7.624, 19.228], [4.236, 2.234, 17.392], [4.145, 0.017, 22.522], [2.284, 8.886, 17.575], [7.622, 6.14, 18.852], [2.393, 6.556, 22.9], [0.643, 9.049, 21.135], [0.646, 6.529, 20.944], [9.253, 8.184, 15.464], [0.642, 3.8, 21.132], [5.893, 2.683, 21.425], [7.644, 0.015, 22.524], [2.39, 4.114, 22.952], [7.641, 6.53, 20.944], [4.15, 4.731, 17.328], [4.142, 1.278, 20.941], [7.643, 5.266, 22.524], [0.645, 1.278, 20.939], [9.393, 2.682, 21.425], [2.402, 5.128, 19.117], [5.894, 4.111, 22.954], [5.99, 10.38, 19.101], [4.142, 5.266, 22.526], [7.644, 1.278, 20.94], [6.135, 8.913, 17.625], [0.644, 5.265, 22.523], [9.393, 6.553, 22.898], [0.601, 0.948, 18.806], [4.143, 3.8, 21.137], [2.532, 7.654, 19.238], [9.393, 7.932, 21.429], [4.351, 9.867, 17.279], [4.146, 9.052, 21.134], [9.393, 1.302, 22.894], [0.625, 4.695, 17.377], [2.394, 7.932, 21.428], [4.208, 0.902, 18.851], [0.644, 0.017, 22.521], [0.701, 7.503, 17.327], [4.093, 6.218, 18.782], [0.645, 1.051, 14.801], [5.892, 9.36, 22.959], [3.709, 7.317, 16.743], [9.394, 4.112, 22.952], [2.217, 3.145, 15.695], [5.86, 3.589, 17.712], [9.546, 3.162, 15.47], [0.62, 6.164, 18.829], [5.894, 1.3, 22.892], [7.644, 3.8, 21.135], [5.89, 6.551, 22.9], [6.095, 8.64, 15.545], [4.46, 1.276, 11.909], [2.727, 4.404, 14.11], [7.421, 2.01, 14.664], [5.762, 4.745, 12.999], [0.551, 9.988, 17.346], [2.453, 9.675, 15.715], [7.589, 7.384, 17.258], [4.503, 9.811, 15.157], [2.414, 8.187, 12.464], [3.119, 0.659, 13.964], [9.491, 6.12, 13.487], [9.345, 5.096, 19.057], [0.278, 7.338, 14.49], [0.552, 2.203, 17.182], [7.468, 2.224, 17.136], [7.55, 7.334, 15.103], [9.316, 3.879, 13.424], [8.741, 1.764, 13.112]]}, "structure_after_r2SCAN": {"cell_angstrom": [10.5, 10.5, 28.0], "elements": "Si Si O O O Si O Si Si O O Si O O Si O O O O O O Si O O Si Si Si Si O O O Si O O O O Si O Si O O O O O Si O O O Si O O Si O Si O O Si O O O Si O Si O O O O O Si O Si O Hf O Hf O O O O O O O O O Hf Hf Hf Hf O O O O O O O Hf Hf Hf O O O O O Hf Hf O O O O Hf O Hf O O O Hf O Hf Hf O Hf O O Hf O O O O Hf Hf Hf O Hf O O O O O Hf O Hf O O O O O Sc Mg Sc O O O Sc Sc O O O Mg O O Sc Sc O", "tags": "1101001110111000010010110100001001100010000000110111110001011111001110111111111111212121212221121122212222212222121221221212122121211121211112221111111111111111111", "positions_angstrom": [[8.42, 6.243, 12.098], [5.714, 7.544, 9.345], [6.332, 1.3, 5.041], [3.058, 4.761, 12.132], [5.314, 8.679, 8.248], [4.929, 1.329, 5.894], [4.316, 0.152, 9.691], [7.546, 3.805, 10.358], [8.764, 1.204, 11.481], [9.841, 3.925, 6.768], [6.13, 4.253, 10.944], [0.645, 2.364, 15.143], [0.741, 3.874, 11.193], [1.359, 10.039, 5.287], [8.41, 9.022, 7.235], [3.289, 8.158, 5.468], [5.456, 6.79, 6.264], [8.572, 4.764, 11.34], [3.045, 9.826, 7.48], [9.927, 9.384, 6.806], [4.457, 6.655, 9.88], [8.284, 3.799, 7.23], [2.297, 1.759, 10.471], [4.57, 5.483, 14.462], [10.483, 0.13, 5.933], [3.613, 6.683, 14.932], [7.74, 1.018, 5.815], [6.879, 6.454, 6.959], [4.402, 2.863, 5.975], [0.426, 1.409, 6.803], [1.144, 8.929, 13.497], [3.821, 6.833, 6.247], [3.861, 0.31, 5.204], [6.998, 6.416, 12.895], [7.753, 9.658, 17.095], [8.003, 7.577, 6.63], [0.567, 2.962, 7.194], [3.082, 6.84, 7.725], [0.852, 2.486, 10.323], [7.867, 2.301, 6.802], [8.279, 9.181, 8.827], [9.19, 0.723, 5.062], [6.716, 6.516, 8.578], [3.444, 5.372, 5.62], [4.472, 10.071, 8.254], [1.948, 3.514, 6.62], [0.75, 3.379, 13.768], [2.676, 9.726, 11.37], [2.856, 9.693, 5.85], [8.774, 7.512, 11.115], [4.397, 3.012, 13.736], [3.445, 5.8, 8.894], [6.451, 8.337, 10.54], [1.735, 10.191, 14.337], [8.104, 3.951, 8.821], [0.556, 2.949, 8.812], [3.469, 4.04, 6.57], [7.804, 2.231, 10.673], [7.447, 10.14, 6.597], [7.575, 4.367, 17.093], [4.452, 1.448, 13.45], [5.66, 0.75, 14.299], [1.766, 5.161, 11.262], [1.209, 6.566, 11.851], [3.98, 4.497, 8.075], [5.157, 0.792, 7.428], [2.144, 5.415, 9.706], [8.323, 10.146, 11.262], [3.352, 0.592, 10.879], [7.414, 4.981, 6.534], [8.016, 8.81, 10.413], [10.263, 1.43, 10.884], [9.336, 3.291, 17.378], [2.083, 6.157, 14.655], [7.691, 0.61, 18.58], [7.267, 3.723, 13.901], [2.324, 1.988, 19.066], [9.39, 9.994, 18.907], [2.418, 10.01, 18.767], [3.831, 7.957, 13.885], [5.84, 4.714, 18.917], [9.338, 2.029, 18.99], [2.385, 8.956, 22.731], [5.787, 7.234, 18.954], [2.383, 2.272, 21.205], [2.446, 3.236, 17.483], [5.882, 7.521, 21.211], [9.446, 8.461, 17.319], [4.133, 6.118, 20.725], [5.952, 2.023, 19.093], [9.384, 8.952, 22.736], [7.633, 8.64, 20.918], [2.382, 0.896, 22.678], [9.339, 7.249, 19.011], [4.209, 1.892, 17.199], [4.135, -0.393, 22.302], [2.274, 8.549, 17.373], [7.613, 5.78, 18.627], [2.384, 6.146, 22.68], [0.633, 8.639, 20.915], [0.636, 6.119, 20.724], [9.29, 7.97, 15.271], [0.633, 3.39, 20.912], [5.883, 2.273, 21.205], [7.634, -0.395, 22.304], [2.381, 3.704, 22.732], [7.632, 6.12, 20.724], [4.143, 4.4, 17.097], [4.132, 0.868, 20.721], [7.634, 4.856, 22.304], [0.636, 0.868, 20.72], [9.384, 2.272, 21.205], [2.405, 4.76, 18.906], [5.885, 3.701, 22.734], [5.995, 9.995, 18.913], [4.133, 4.856, 22.306], [7.635, 0.868, 20.721], [6.127, 8.549, 17.422], [0.634, 4.855, 22.303], [9.384, 6.143, 22.678], [0.599, 0.588, 18.59], [4.134, 3.39, 20.917], [2.52, 7.28, 19.027], [9.384, 7.522, 21.209], [4.373, 9.562, 17.094], [4.137, 8.642, 20.914], [9.384, 0.892, 22.674], [0.623, 4.362, 17.175], [2.385, 7.522, 21.208], [4.213, 0.531, 18.635], [0.634, -0.393, 22.301], [0.7, 7.172, 17.127], [4.089, 5.857, 18.566], [0.64, 0.818, 14.578], [5.883, 8.95, 22.739], [3.757, 7.057, 16.568], [9.384, 3.702, 22.732], [2.218, 2.838, 15.512], [5.843, 3.238, 17.501], [9.519, 2.874, 15.325], [0.624, 5.818, 18.61], [5.885, 0.89, 22.672], [7.634, 3.39, 20.915], [5.881, 6.141, 22.68], [6.102, 8.368, 15.339], [4.477, 1.215, 11.87], [2.714, 4.202, 14.013], [7.485, 1.835, 14.664], [5.755, 4.558, 12.937], [0.549, 9.659, 17.131], [2.477, 9.438, 15.559], [7.591, 7.023, 17.013], [4.541, 9.587, 14.999], [2.474, 8.053, 12.276], [3.153, 0.476, 13.876], [9.406, 5.959, 13.395], [9.349, 4.739, 18.869], [0.314, 7.15, 14.236], [0.55, 1.88, 16.983], [7.443, 1.861, 16.895], [7.598, 7.106, 14.879], [9.28, 3.728, 13.334], [8.723, 1.657, 13.025]]}, "run_times": ["melt and quench of 2 cells with the learned potential PET-MAD, 64 runs (163 atoms): 2,967 to 6,470 s each on 4 vCPUs (AMD EPYC, Intel Xeon).", "r²SCAN relaxation, 128 runs (163 atoms): 99 to 826 s each on 16 vCPUs (AMD EPYC, Intel Xeon).", "HSE06 single point, 4 runs (163 atoms): 669 to 952 s each on 16 vCPUs (Intel Xeon)."]}